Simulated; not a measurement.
{"material": "amorphous SiO₂/largely crystalline HfO₂ with an oxide layer of 50% Ag and 50% Dy", "family": "dipole layers between amorphous silica and largely crystalline hafnia", "design": {"dopant": "Ag", "codopant": "Dy", "share": 50}, "added_cations_1e14_per_cm2": {"Ag": 3.63, "Dy": 3.63}, "method": "Learned potentials made this structure. NEP89 quenched the two films, and PET-MAD relaxed them, and then, with every mass set to 25 u, melted the middle of the stack at 5000 K, held it at 3200 K for 4.5 ps, cooled it to 1400 K in 9 ps and then to 100 K, and relaxed it. r²SCAN in our DFT code at 500 eV (PAW, Γ point, dipole correction) then relaxed it for up to 12 steps, towards 0.12 eV/Å. Atoms tagged 0 stayed where the potentials put them, and those tagged 2 moved as one body. The undoped stacks' and crystalline oxides' values were calculated beforehand in our DFT code, with the same PAW files. A threshold shift is the vacuum step of a blank, which is the same stack with a layer of HfO₂, less this stack's. The learned potential is poor for open 4f shells, so it melted Y in place of Dy, and only the DFT relaxation tells the two apart. There Dy is trivalent, with its 4f electrons held in the core, so their levels are left out of the gap.", "check_against_measurements": "This method missed its check: for six elements, differences between mean shifts were 0.32 V off, where 0.25 was allowed and predicting no change gives 0.44. That supports a large change's direction, and not its size. The other quantities are unchecked. No measured shift was compared for Ag. Measured with Dy alone, in other stacks: about −0.25 V from a 1 nm cap, of which an unknown share reached the interface (Van Elshocht et al., Journal of Vacuum Science and Technology B 27, 209, 2009).", "limits": "There is no silicon channel, gate metal or fixed charge, and the layer was put at the interface by hand. The potentials have no explicit long-range electrostatics. PET-MAD's energies favour large dipoles more than r²SCAN's do, so it probably exaggerates differences between layers. The slab's free faces can set its gap. The melt's height is fixed by an assumed volume for each oxide, which the added thickness mostly repeats.", "note": "This is one small glass. Its step scatters from glass to glass by 0.6 to 1.2 V, depending on the layer, so only the mean of many is a prediction. A state's shares are as our DFT code divides it among the atoms, and another division would give other shares.", "caution": "Some of these results are doubtful; see the notes after them.", "zero_of_the_shifts": "The blank only adds HfO₂ to HfO₂, which should shift nothing, yet its vacuum step lies 0.26 ± 0.05 V from that of the stack with no layer, for an unknown cause. So the zero of these shifts is unsure by about that much, and those from the blank were mostly more negative than the measured ones.", "threshold_shift_of_all_cells_V": {"mean": -0.834, "standard_error": 0.084, "cells": 120, "mean_from_the_stack_with_no_layer": -0.566}, "r2SCAN": {"vacuum_step_hafnia_less_silica_eV": -1.007, "slab_gap_eV": 2.801, "highest_filled_state_shares": {"O": 0.52, "Si": 0.03, "Hf": 0.0, "Ag": 0.45, "Dy": 0.0}, "lowest_empty_state_shares": {"O": 0.38, "Si": 0.03, "Hf": 0.01, "Ag": 0.56, "Dy": 0.02}, "threshold_shift_V": -0.288, "largest_force_left_eV_per_angstrom": 0.103, "dopants": {"Ag": {"effective_coordination_number": 2.38, "oxygen_bond_angstrom": 2.213, "share_of_its_oxygens_on_Si": 0.89, "share_of_its_oxygens_on_Hf": 0.33}, "Dy": {"effective_coordination_number": 5.1, "oxygen_bond_angstrom": 2.264, "share_of_its_oxygens_on_Si": 0.47, "share_of_its_oxygens_on_Hf": 0.74}}, "Si_O_Si_bridges": 41, "oxygens_on_one_Si": 14, "O_O_bonds": 0}, "structure_from_the_learned_potentials": {"cell_angstrom": [10.5, 10.5, 29.0], "elements": "O O Si O O O O Si O O O Si O O O Si O Si Si O O O O O O O Si O Si Si O O O Si O O Si O Si O Si O O O O Si O O Si O Si O O O O Si O O Si O O Si Si O O Si Si O Si Si O O O O Hf O O O O O O O O O Hf Hf O Hf Hf O O Hf O Hf O O O Hf O Hf Hf O O O O O O Hf Hf O O O Hf Hf O O Hf O Hf O O Hf O O O Hf O O O O Hf Hf O Hf O O O Hf O O O O Hf Hf O O Ag Ag O O Ag Dy O O Dy Dy Dy O O Ag", "tags": "1000100110000110010010110010011010101111100110011111001110000100111100112212111222122212111221121121212122212211121212112222122111122211211121211111111111111111", "positions_angstrom": [[6.263, 9.128, 9.913], [10.329, 9.98, 5.517], [3.38, 1.358, 6.22], [6.757, 5.049, 8.414], [0.833, 9.268, 9.892], [6.169, 8.656, 5.717], [4.841, 9.188, 7.899], [8.397, 8.801, 15.716], [8.153, 6.068, 12.54], [3.032, 5.545, 5.292], [8.821, 7.913, 5.593], [7.364, 7.682, 6.26], [7.902, 3.769, 6.445], [8.187, 7.473, 10.445], [2.901, 2.361, 10.356], [0.332, 0.782, 6.335], [10.494, 8.426, 7.625], [4.048, 2.128, 9.253], [10.331, 9.633, 8.714], [9.469, 2.91, 8.441], [0.449, 1.882, 14.98], [4.723, 3.605, 9.041], [6.413, 5.013, 10.986], [4.963, 0.837, 9.706], [10.488, 4.592, 6.737], [1.016, 7.548, 5.326], [10.183, 3.584, 9.775], [3.54, 8.05, 5.954], [9.413, 3.357, 6.88], [8.261, 7.657, 12.105], [2.002, 2.563, 12.875], [0.295, 0.471, 7.939], [0.349, 2.438, 10.739], [10.304, 8.426, 5.995], [7.106, 8.636, 12.613], [1.853, 0.997, 5.899], [2.053, 9.336, 10.952], [9.77, 8.163, 12.408], [7.895, 3.427, 14.363], [9.166, 4.519, 10.607], [1.76, 1.914, 11.408], [9.912, 2.078, 6.013], [6.963, 6.157, 5.956], [7.07, 2.851, 10.08], [0.852, 4.581, 9.21], [3.625, 4.202, 6.058], [1.872, 6.428, 7.457], [1.877, 0.312, 11.614], [7.615, 8.454, 9.335], [3.518, 9.202, 10.226], [6.212, 4.062, 9.597], [2.905, 1.12, 15.13], [3.558, 1.579, 7.827], [3.666, 2.724, 5.368], [7.987, 3.533, 12.746], [4.837, 9.731, 9.43], [9.242, 3.971, 15.157], [4.324, 0.111, 5.753], [2.386, 6.914, 5.973], [5.187, 4.408, 6.425], [7.48, 7.823, 7.86], [0.685, 7.996, 13.195], [4.714, 9.126, 6.298], [2.556, 3.998, 7.281], [1.872, 8.127, 12.017], [1.962, 2.306, 14.491], [7.945, 4.717, 11.651], [8.143, 7.457, 14.882], [6.7, 4.818, 6.802], [1.29, 4.928, 7.693], [0.961, 9.219, 14.158], [8.76, 9.683, 9.189], [6.358, 5.801, 23.644], [1.108, 8.555, 21.883], [8.145, 5.682, 19.431], [1.1, 5.828, 21.692], [5.624, 1.682, 16.806], [7.646, 1.849, 14.633], [6.658, 4.296, 14.922], [4.612, 8.557, 21.872], [4.611, 0.582, 21.687], [6.358, 0.551, 23.639], [3.21, 1.808, 19.098], [2.856, 5.803, 23.638], [9.861, 9.675, 22.181], [8.106, 1.838, 23.276], [1.275, 1.656, 17.457], [8.107, 7.087, 23.274], [1.333, 0.836, 19.422], [2.804, 4.535, 20.041], [8.06, 10.22, 18.21], [4.608, 1.84, 23.27], [4.607, 3.306, 21.881], [4.916, 0.845, 19.645], [6.321, 4.983, 19.94], [9.858, 8.24, 23.708], [10.266, 6.924, 19.314], [8.41, 1.16, 19.664], [6.356, 8.242, 23.695], [6.0, 5.48, 16.392], [4.608, 7.092, 23.265], [1.052, 9.578, 18.196], [6.356, 2.992, 23.705], [4.692, 9.977, 18.083], [1.104, 3.303, 21.881], [9.855, 5.798, 23.644], [8.114, 8.552, 21.883], [3.06, 8.604, 18.432], [9.853, 4.422, 22.174], [9.855, 2.99, 23.701], [5.678, 7.364, 16.987], [2.488, 6.688, 18.714], [1.019, 5.368, 19.344], [2.854, 4.423, 22.174], [10.206, 1.978, 19.619], [2.861, 8.242, 23.695], [6.321, 8.755, 18.401], [9.861, 0.55, 23.653], [10.382, 2.911, 16.7], [0.41, 4.722, 17.446], [2.855, 2.991, 23.701], [2.861, 9.675, 22.17], [8.114, 0.576, 21.696], [4.609, 5.827, 21.688], [7.846, 7.664, 19.158], [1.106, 1.839, 23.273], [2.862, 0.551, 23.637], [7.798, 5.464, 17.41], [2.846, 9.869, 20.044], [9.726, 4.559, 20.033], [7.405, 0.985, 16.455], [6.358, 4.424, 22.175], [8.104, 3.299, 21.881], [1.105, 7.089, 23.272], [8.685, 2.179, 17.43], [2.975, 8.77, 16.414], [8.105, 5.826, 21.692], [4.405, 5.66, 19.463], [4.77, 7.621, 19.293], [6.28, 9.824, 20.126], [1.103, 0.58, 21.692], [9.834, 10.025, 20.127], [6.364, 9.675, 22.17], [9.662, 8.657, 18.719], [4.809, 6.39, 14.814], [2.385, 3.609, 15.376], [7.872, 1.036, 9.755], [5.441, 5.851, 12.851], [6.551, 1.936, 19.593], [6.852, 9.386, 16.188], [2.65, 5.832, 14.647], [1.149, 10.264, 15.901], [0.64, 6.612, 14.08], [9.513, 8.129, 16.774], [9.659, 6.082, 15.683], [4.817, 8.461, 15.352], [3.625, 2.508, 16.959], [9.077, 10.244, 15.489], [4.636, 4.655, 17.603], [7.589, 0.102, 13.234]]}, "structure_after_r2SCAN": {"cell_angstrom": [10.5, 10.5, 29.0], "elements": "O O Si O O O O Si O O O Si O O O Si O Si Si O O O O O O O Si O Si Si O O O Si O O Si O Si O Si O O O O Si O O Si O Si O O O O Si O O Si O O Si Si O O Si Si O Si Si O O O O Hf O O O O O O O O O Hf Hf O Hf Hf O O Hf O Hf O O O Hf O Hf Hf O O O O O O Hf Hf O O O Hf Hf O O Hf O Hf O O Hf O O O Hf O O O O Hf Hf O Hf O O O Hf O O O O Hf Hf O O Ag Ag O O Ag Dy O O Dy Dy Dy O O Ag", "tags": "1000100110000110010010110010011010101111100110011111001110000100111100112212111222122212111221121121212122212211121212112222122111122211211121211111111111111111", "positions_angstrom": [[6.286, 9.18, 9.905], [10.329, 9.98, 5.517], [3.38, 1.358, 6.22], [6.757, 5.049, 8.414], [0.834, 9.261, 9.887], [6.169, 8.656, 5.717], [4.841, 9.188, 7.899], [8.509, 8.758, 15.617], [8.113, 6.089, 12.485], [3.032, 5.545, 5.292], [8.821, 7.913, 5.593], [7.364, 7.682, 6.26], [7.902, 3.769, 6.445], [8.175, 7.495, 10.412], [2.869, 2.39, 10.321], [0.332, 0.782, 6.335], [10.494, 8.426, 7.625], [4.038, 2.138, 9.247], [10.331, 9.633, 8.714], [9.469, 2.91, 8.441], [0.536, 1.952, 15.033], [4.723, 3.605, 9.041], [6.491, 4.733, 10.984], [4.912, 0.837, 9.74], [10.488, 4.592, 6.737], [1.016, 7.548, 5.326], [10.196, 3.566, 9.74], [3.54, 8.05, 5.954], [9.413, 3.357, 6.88], [8.294, 7.663, 12.055], [1.941, 2.603, 12.809], [0.295, 0.471, 7.939], [0.312, 2.397, 10.706], [10.304, 8.426, 5.995], [7.196, 8.684, 12.624], [1.853, 0.997, 5.899], [2.072, 9.333, 10.919], [9.817, 8.106, 12.349], [8.08, 3.441, 14.334], [9.176, 4.532, 10.534], [1.738, 1.912, 11.363], [9.912, 2.078, 6.013], [6.963, 6.157, 5.956], [7.106, 2.626, 9.626], [0.876, 4.566, 9.21], [3.625, 4.202, 6.058], [1.872, 6.428, 7.457], [1.902, 0.312, 11.579], [7.637, 8.508, 9.306], [3.532, 9.173, 10.205], [6.276, 3.934, 9.508], [2.986, 1.185, 14.961], [3.558, 1.579, 7.827], [3.666, 2.724, 5.368], [8.243, 3.546, 12.722], [4.839, 9.743, 9.421], [9.368, 3.968, 15.204], [4.324, 0.111, 5.753], [2.386, 6.914, 5.973], [5.187, 4.408, 6.425], [7.48, 7.823, 7.86], [0.736, 7.951, 13.13], [4.714, 9.126, 6.298], [2.556, 3.998, 7.281], [1.916, 8.105, 11.966], [2.007, 2.388, 14.426], [8.03, 4.716, 11.638], [8.232, 7.358, 14.885], [6.7, 4.818, 6.802], [1.29, 4.928, 7.693], [0.98, 9.169, 14.1], [8.768, 9.724, 9.19], [6.528, 5.989, 23.481], [1.278, 8.743, 21.721], [8.323, 5.814, 19.31], [1.27, 6.016, 21.529], [5.707, 1.674, 16.645], [7.785, 1.862, 14.53], [6.794, 4.286, 14.818], [4.782, 8.745, 21.709], [4.781, 0.77, 21.524], [6.528, 0.739, 23.477], [3.381, 1.954, 19.007], [3.026, 5.991, 23.475], [10.031, 9.863, 22.018], [8.276, 2.026, 23.114], [1.587, 1.697, 17.309], [8.277, 7.275, 23.111], [1.531, 0.94, 19.241], [2.978, 4.696, 19.896], [8.199, 10.274, 18.063], [4.778, 2.028, 23.108], [4.777, 3.494, 21.718], [5.07, 0.956, 19.472], [6.493, 5.127, 19.797], [10.028, 8.428, 23.546], [10.43, 7.072, 19.201], [8.544, 1.296, 19.412], [6.526, 8.43, 23.533], [6.195, 5.503, 16.282], [4.778, 7.28, 23.102], [1.219, 9.667, 18.035], [6.526, 3.18, 23.542], [4.833, 10.046, 17.942], [1.274, 3.491, 21.718], [10.025, 5.986, 23.481], [8.284, 8.74, 21.72], [3.203, 8.701, 18.262], [10.023, 4.61, 22.011], [10.025, 3.178, 23.538], [5.75, 7.35, 16.925], [2.646, 6.778, 18.478], [1.195, 5.524, 19.226], [3.024, 4.611, 22.011], [10.381, 2.165, 19.084], [3.031, 8.43, 23.532], [6.429, 8.805, 18.296], [10.031, 0.738, 23.49], [10.486, 2.884, 16.863], [0.558, 4.762, 17.38], [3.025, 3.179, 23.538], [3.031, 9.862, 22.007], [8.284, 0.764, 21.533], [4.779, 6.015, 21.525], [8.002, 7.777, 19.024], [1.276, 2.026, 23.11], [3.032, 0.738, 23.475], [7.989, 5.532, 17.31], [3.007, 9.998, 19.878], [9.901, 4.684, 19.896], [7.472, 0.964, 16.294], [6.528, 4.611, 22.012], [8.274, 3.487, 21.718], [1.275, 7.277, 23.11], [8.646, 2.199, 17.312], [3.152, 8.848, 16.248], [8.275, 6.014, 21.529], [4.578, 5.768, 19.28], [4.886, 7.742, 19.208], [6.451, 9.956, 19.967], [1.273, 0.768, 21.529], [10.03, 10.251, 19.937], [6.534, 9.863, 22.007], [9.805, 8.794, 18.586], [4.964, 6.36, 14.717], [2.554, 3.689, 15.227], [7.756, 0.9, 10.587], [5.41, 5.585, 12.772], [6.703, 2.05, 19.425], [6.958, 9.336, 16.1], [2.793, 5.88, 14.463], [1.359, 10.315, 15.754], [0.733, 6.556, 13.988], [9.671, 8.189, 16.674], [9.857, 6.055, 15.692], [4.992, 8.419, 15.214], [3.756, 2.596, 16.802], [9.114, 10.214, 15.293], [4.828, 4.678, 17.478], [7.838, 0.101, 13.204]]}, "notes_on_the_results": {"known_limit": "Where our DFT code holds a lanthanide's 4f shell in the core, it uses pslibrary's PAW files with an added f projector. That projector was set by agreement with VASP, so a repeat in VASP isn't wholly independent. "}, "run_times": ["melt and quench of 2 cells with the learned potential PET-MAD, 64 runs (160 atoms): 2,062 to 4,887 s each on 4 vCPUs (AMD EPYC, Intel Xeon).", "r²SCAN relaxation in our DFT code, 120 runs (160 atoms): 135 to 909 s each on 16 vCPUs (AMD EPYC, Intel Xeon).", "HSE06 single point in our DFT code, 3 runs (160 atoms): 547 to 818 s each on 16 vCPUs (AMD EPYC)."]}